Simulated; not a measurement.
{"formula": "Cs2V3MoF12", "space_group": "R-3m", "property": "a calculation that gave no result", "of": {"calculation": "magnetocrystalline anisotropy", "settings": {"functional": "r2SCAN", "self-consistent": false}}, "method": {"name": "magnetocrystalline anisotropy, for the crystal as relaxed in r²SCAN+U (U = 1 eV on V and 2.7 eV on Mo)", "program": "dft"}, "notes": ["The remaining notes are on the crystal's structure and ground state.", "r²SCAN+U can choose the wrong magnetic order, or give one to a crystal that really has none."], "caution": "The crystal's structure or ground state is in some doubt; see the notes after the results.", "structure": {"cell": {"a": 7.487, "c": 18.557}, "sites": [["Cs", "6c", 0, 0, 0.3805], ["V", "9d", 0.5, 0, 0.5], ["Mo", "3a", 0, 0, 0], ["F", "18h", 0.1283, 0.8717, 0.1884], ["F", "18h", 0.1352, 0.8648, 0.9417]], "relaxed_in": "r²SCAN+U (U = 1 eV on V and 2.7 eV on Mo)", "starting_structure": "a calculated one from the Alexandria database"}, "ground_state": {"method": "r²SCAN+U", "program": "dft", "energy_above_hull_meV_per_atom": 0, "magnetic_order": "ferromagnetic", "kind_of_order_is_decided_in_this_method": false}, "notes_on_the_results": {"notes": ["The anisotropy is not settled, since the spins' response to spin–orbit coupling comes out unstable. An unstable response may be the method's fault, or the calculated collinear order may be no minimum.", "The remaining notes are on the crystal's structure and ground state.", "The lowest calculated mixture of competing phases rests on the fitted energy of Mo, with which that metal's compounds are usually off by 0.1 eV for each of its atoms, and seldom by over 0.3. Alloys and other metal-rich compounds of Mo are left out in r²SCAN+U, and one of them might lower the mixture.", "The magnetic order is undecided, since the lowest states are too close to rank with confidence.", "The crystal comes out as a metal with its U, which suits insulators: a U favours moments, and an order of charges or orbitals that would open a gap can be missed."]}, "run_times": {"this_calculation": ["r²SCAN single point with force-theorem magnetic anisotropy, stopped by an error, 3 runs (18 atoms, 5×5×5 k-mesh, spin-polarised): 19 to 38 s each on 16 vCPUs, summing to 90 s."]}}